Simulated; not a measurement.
{"formula": "Cr3Ni", "space_group": "Pm-3n", "property": "magnetic ground state among collinear orders", "method": {"name": "r²SCAN", "program": "dft", "known_error": "On metals of V to Ni other than oxides and halides in our tests, it told rightly whether a magnet has a net moment or is an antiferromagnet in 82 of 96, made strong magnets' net moments 14% too large on average, and gave moments to 13 of 22 that have no magnetic order. Its competing phases and elements may have used any of our builds. Put on one zero, their energies agreed within 0.13 meV per atom in nine of ten, but about one magnetic run in fifty ended in another state."}, "notes": ["The moments are spins alone, and a site's is that within a sphere whose radius is about 0.4 of its atom's shortest bond.", "r²SCAN puts the magnetic metals Cr, Fe and Co too low in energy beside many of their compounds, so one that has been made can seem unstable, most of all where that element is among its competing phases.", "Plain r²SCAN's moments in the antiferromagnetic metals that we tested were about right where the measured ones are large, but 1 to 2 μB too high where those are about 2 μB or less. Plain r²SCAN also gives moments, small or large, to many metals that have no magnetic order."], "caution": "Some of these results are doubtful; see the notes after them.", "structure": {"cell": {"a": 4.602}, "sites": [["Cr", "6c", 0.25, 0, 0.5], ["Ni", "2a", 0, 0, 0]], "relaxed_in": "r²SCAN", "starting_structure": "a calculated one from the Alexandria database"}, "values": {"magnetic_order": "antiferromagnetic", "kind_of_order_is_decided_in_this_method": true, "net_moment_μB_per_formula_unit": 0.0, "site_moments_μB": {"Cr": [2.21, -2.21]}, "list_of_orders": [{"order": "the ground state's order (spins opposed in all of the Cr–Cr pairs at 2.30 Å and half at 2.82 Å)", "energy_meV_per_magnetic_atom": -296}, {"order": "spins opposed in 2/3 of the Cr–Cr pairs at 2.30 Å and 2/3 at 2.82 Å", "energy_meV_per_magnetic_atom": -203}, {"order": "spins opposed in half of the Cr–Cr pairs at 2.30 Å and half at 2.82 Å", "energy_meV_per_magnetic_atom": -99}, {"order": "parallel spins (0.5 μB on Cr and 0.5 μB on Ni)", "energy_meV_per_magnetic_atom": 0}]}, "ground_state": {"method": "r²SCAN", "program": "dft", "energy_above_hull_meV_per_atom": 133}, "notes_on_the_results": {"notes": ["By their coarse meshes of k-points, the list's energies can be several meV off.", "Another structure of this formula, one from the Materials Project in space group Fm-3m, lies 29 meV per atom below the crystal.", "Spins are opposed in all of the Cr–Cr pairs at 2.30 Å and in half at 2.82 Å. The spins form alternating (111) layers, 1.3 Å apart.", "This is the lowest state found from 38 collinear starts. The list's distances and energies, per Cr, are from rougher runs with fewer k-points, on one structure close to the final one. With the two compared states relaxed and with the full k-points, this state lies 214 meV per Cr below parallel spins. The list leaves out further states, from −84 up.", "In its magnetic order, a distortion strains the crystal by up to 0.4%, which is averaged out in the structure that is given."]}}